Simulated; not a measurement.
{"formula": "Pd2TiSi", "space_group": "Cmcm", "property": "electric field gradients and quadrupole couplings", "method": {"name": "r²SCAN", "program": "our DFT code", "known_error": "In our tests on 74 crystals, 83 quadrupole couplings of various elements lay typically 10% from the measured ones, and within 25% four times in five, though small ones can be far off."}, "notes": ["The gradients are for atoms at rest. Vzz is the tensor's principal value of largest size. A coupling is the size of eQVzz/h, for the isotope's tabulated quadrupole moment Q (Stone, IAEA, INDC(NDS)-0833, 2021).", "The gradient at Pd is what is left of large parts that cancel. In our repeats of gradients over 0.3 × 10²¹ V/m² that passed our other checks, our DFT code's and VASP's sizes differed by over a quarter at 3 of 36 sites of Pd and 12 of 55 of Pt."], "caution": "Some of these results are doubtful; see the notes after them.", "values": {"sites": {"Pd": {"Vzz_1e21_V_per_m2": 3.89, "asymmetry": 0.74, "isotope": "105Pd", "quadrupole_coupling_size_MHz": 62.1, "highest_NQR_line_MHz": 17.2}, "Ti": {"Vzz_1e21_V_per_m2": 2.4, "asymmetry": 0.02, "Vzz_axis": "along c", "isotope": "49Ti", "quadrupole_coupling_size_MHz": 14.3, "highest_NQR_line_MHz": 3.07}, "Si": {"Vzz_1e21_V_per_m2": -0.19, "asymmetry": 0.43}}}, "structure": {"cell": {"a": 3.666, "b": 9.369, "c": 6.919}, "sites": [["Pd", "8f", 0, 0.1379, 0.0516], ["Ti", "4c", 0, 0.445, 0.25], ["Si", "4c", 0, 0.731, 0.25]], "relaxed_in": "r²SCAN", "starting_structure": "a calculated one from the Alexandria database"}, "ground_state": {"method": "r²SCAN", "program": "our DFT code", "energy_above_hull_meV_per_atom": 94, "magnetic_order": "none"}, "notes_on_the_results": {"notes": ["At Pd and Si, a coarser mesh of k-points may change the gradient by up to a quarter, or by 0.04 × 10²¹ V/m² where it is small."]}, "run_times": {"this_property": ["Our DFT code, r²SCAN single point with electric field gradients, 2 runs (8 atoms): 11 s (1,728 k-points) and 20 s (3,402 k-points) on 16 vCPUs (AMD EPYC)."]}}